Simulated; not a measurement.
{"conductor": "Cu (fcc)", "grain_boundary": "asymmetric 52.2° boundary (3 -4 0)/(2 -11 10) (Σ75)", "guest": "N", "series": ["N at the asymmetric 52.2° boundary (3 -4 0)/(2 -11 10) (Σ75) of Cu (fcc)", "4.17 guests per nm² at the asymmetric 52.2° boundary (3 -4 0)/(2 -11 10) (Σ75) of Cu (fcc)"], "method_of_the_energies": "Plane-wave PAW DFT in our DFT code, at 0 K, without vibrations or spin–orbit coupling. The periodic cell has 257 atoms, and two boundaries about 15 Å apart, which an inversion makes alike. r²SCAN relaxed its atoms (to 0.015 eV/Å, on a coarser mesh, and without the program's test for saddles) and its third vector. The energies are single points on a mesh of 20 k-points in the whole zone, in a single layer along the normal, with a Gaussian smearing of 0.15 eV extrapolated to none, and with the search for lower electronic states on. Those in PBEsol and RPBE are on r²SCAN's structures, scaled evenly to each method's own bulk volume. The plane waves fade out smoothly around 540 eV in r²SCAN, 510 eV in PBEsol and 510 eV in RPBE. The segregation energy is the mean cost of moving a guest to the boundary from the perfect crystal, so a negative one favours the boundary. In the perfect crystal the guest has the lowest of 3 forms that r²SCAN relaxed, in holes that a learned potential proposed or in an atom's place. That cell is fixed, and has 144 sites and 78 k-points. Any of the host's atoms that are gained or lost count at the bulk's energy. The clean boundary has the same cutoffs and k-points.", "method_of_the_resistance": "Landauer transmission at zero bias between two semi-infinite perfect crystals, from plane-wave PAW DFT in our DFT code, in r²SCAN, PBEsol and LAK (the meta-GGA of Lebeda, Aschebrock and Kümmel), all on one structure. The junction's potential comes from a slab of 382 atoms, with about 15 Å or more of each crystal, k-points that span 38 Å or more, a Gaussian smearing of 0.1 eV and no search for lower electronic states. Each crystal's potential comes from a bulk run of its own. The plane waves fade out smoothly around 540 eV in r²SCAN, 510 eV in PBEsol and 570 eV in LAK. The conductance per area, G, is averaged over the electrons' energies at 300 K, with the atoms at rest, and is summed over 62 inequivalent k-points in r²SCAN, on a fixed mesh of 12×10. With G₁ and G₂ the perfect crystals' ballistic conductances, the specific resistance is 1/G − (1/G₁ + 1/G₂)/2, a formula that takes the arriving electrons' directions to be randomised. 1 fΩ m² is 10⁻¹⁵ Ω m². The junction is one boundary of the periodic cell, cut midway to the next on each side, and not relaxed again. The program's second, refined self-consistent run was left out.", "structure_found_by": "The clean boundary is the lowest that r²SCAN relaxed after a search on learned potentials. Each of its repeats was given 4 guests. 2 independent searches, and one more from their best, made 3,101 trials on the learned NEP89 and PET-MAD-XS, many with annealing, that varied the guests' places and the host's atoms. The learned PET-MAD ranked the best, and another learned potential annealed the lowest again. r²SCAN relaxed 11 candidates, and this is the lowest that ended soundly, as the relaxation's mesh ranked them. No larger repeat was tried, and the search kept the boundary to a layer about 10 Å thick. The host could rebuild, so the added resistance includes any change of the host's own form, and the segregation energy any gain that the clean boundary's search had missed.", "tests": "For three lone O and C atoms at such boundaries in Ru and Cu, finer meshes at the boundary changed the segregation energy by at most 0.025 eV (2.5%). A finer sum over k-points, with 15 Å of each crystal in place of 11, changed the added resistance by at most 3% of itself. Thicker grains weren't tested with a guest. Without one, grains about 1.7 times as thick changed the resistance by 7% in MoSi2, by 4% in Cu and by under 2% in seven other conductors. On 15 ordered grain boundaries in 11 conductors, 25 Å of each crystal in the slab changed the resistance by at most 0.5%. As a second code, SIESTA with TBtrans repeated 21 of our smaller general boundaries and faults in PBEsol, on the same structures and by the same formula. Of those, 9 had guests, and all were drawn at random. Our DFT code's whole resistance differed from SIESTA's by a median 0.9%, and by at most 19%.", "lab_check": "We found no usable measurement of what a known amount of an impurity adds to a boundary's resistance. On elemental metals' clean boundaries this method missed its lab check, as in earlier studies, since real polycrystals resisted up to several times as much. These energies haven't been compared with measurements.", "geometry": {"chosen": "At random, from the boundaries with unlike planes on the two sides that fit a small periodic cell, are turned by over 15° and lie over 10° from a symmetric one, leaving out those near Σ3 to Σ11. It stands for a general boundary, but isn't a draw from a real film's.", "lower grain": {"plane": "(3 -4 0)", "along_x": "[4 3 1]"}, "upper grain": {"plane": "(2 -11 10)", "along_x": "[5 0 -1]"}, "disorientation_deg": 52.2, "that_smallest_equivalent_rotation's_axis_from_the_boundary's_normal_deg": 90, "sigma": 75, "largest_strain_of_either_grain_in_the_plane_percent": 0.0, "r²SCAN_lattice_constants_A": [3.576, 3.576, 3.576]}, "doubts": ["Some of these results are doubtful; see the notes after them."], "guests_per_nm2": 4.17, "segregation_energy_eV": {"r²SCAN": -0.8, "PBEsol": -0.77, "RPBE": -0.62}, "resistance": {"r²SCAN": {"specific_resistance_fOhm_m2": 0.708, "conductance_per_fOhm_m2": 0.6392, "perfect_crystal's_ballistic_conductance_per_fOhm_m2": 1.17, "percent_of_channels_reflected": 45.3, "percent_that_must_reflect_for_want_of_a_channel_at_the_same_wavevector_of_this_cell": 3.0, "change_in_the_resistance_on_every_other_k_point_percent": -0.6}, "PBEsol": {"specific_resistance_fOhm_m2": 0.688, "conductance_per_fOhm_m2": 0.6481, "perfect_crystal's_ballistic_conductance_per_fOhm_m2": 1.17, "percent_of_channels_reflected": 44.6, "percent_that_must_reflect_for_want_of_a_channel_at_the_same_wavevector_of_this_cell": 3.0, "change_in_the_resistance_on_every_other_k_point_percent": -0.6}, "LAK": {"specific_resistance_fOhm_m2": 0.73, "conductance_per_fOhm_m2": 0.63, "perfect_crystal's_ballistic_conductance_per_fOhm_m2": 1.17, "percent_of_channels_reflected": 46.0, "percent_that_must_reflect_for_want_of_a_channel_at_the_same_wavevector_of_this_cell": 3.0, "change_in_the_resistance_on_every_other_k_point_percent": -0.6}}, "its_range_across_methods_as_percent_of_their_mean": 6.0, "resistivity_that_one_such_boundary_across_a_line_every_10_nm_would_add_uOhm_cm": {"r²SCAN": 7.08, "PBEsol": 6.88, "LAK": 7.3}, "the_clean_boundary": {"r²SCAN_energy_J_m2": 0.93, "specific_resistance_fOhm_m2": {"r²SCAN": 0.196, "PBEsol": 0.195, "LAK": 0.202}}, "added_resistance": {"fOhm_m2": {"r²SCAN": 0.512, "PBEsol": 0.492, "LAK": 0.528}, "as_percent_of_the_clean": {"r²SCAN": 261.6, "PBEsol": 252.3, "LAK": 261.7}, "agreement": "Every method has the resistance rise.", "fOhm_m2_on_every_other_k_point": {"r²SCAN": 0.506, "PBEsol": 0.486, "LAK": 0.522}}, "the_boundary": {"about": "In r²SCAN, against the perfect crystal with as many atoms. An atom is disturbed if its dozen or so nearest neighbours lie, as a root mean square, over 0.25 Å from their places on either side. Those counts, the distances and the holes are of the host's atoms alone. A guest's neighbours reach to 1.25 times its shortest bond to another element, allowing for the atoms' sizes.", "guests": [{"height_over_the_boundary's_plane_A": -0.3, "neighbours_A": [["Cu", 1.92], ["Cu", 1.98], ["Cu", 1.98], ["Cu", 2.01], ["Cu", 2.02], ["Cu", 2.04]], "Voronoi_volume_A3": 8.2, "Bader_charge_e": -1.24}, {"height_over_the_boundary's_plane_A": 0.3, "neighbours_A": [["Cu", 1.91], ["Cu", 1.91], ["Cu", 1.91], ["Cu", 1.98], ["Cu", 2.03], ["Cu", 2.07]], "Voronoi_volume_A3": 7.9, "Bader_charge_e": -1.25}, {"height_over_the_boundary's_plane_A": 0.6, "neighbours_A": [["Cu", 1.89], ["Cu", 1.92], ["Cu", 1.97], ["Cu", 1.97], ["Cu", 1.98], ["Cu", 2.04]], "Voronoi_volume_A3": 8.0, "Bader_charge_e": -1.26}, {"height_over_the_boundary's_plane_A": 0.8, "neighbours_A": [["Cu", 1.97], ["Cu", 1.99], ["Cu", 1.99], ["Cu", 2.03], ["Cu", 2.04], ["Cu", 2.1]], "Voronoi_volume_A3": 8.8, "Bader_charge_e": -1.2}], "the_guest_in_the_bulk": {"sort": "an added atom", "neighbours_A": [["Cu", 1.91], ["Cu", 1.91], ["Cu", 1.91], ["Cu", 1.91], ["Cu", 1.92], ["Cu", 1.92]], "Voronoi_volume_A3": 7.0, "Bader_charge_e": -1.26}, "with_the_guests": {"repeat's_area_A2": 95.9, "excess_volume_A3_per_A2": 0.5, "disturbed_atoms_per_nm2": 41.7, "thickness_of_their_layer_A": 6.4, "change_in_pairs_within_3.05_A_per_nm2": {"Cu–Cu": -24.0}, "shortest_distances_A": {"Cu–Cu": {"here": 2.32, "in_the_bulk": 2.53}}, "roomiest_hole's_distance_to_its_atoms_A": {"here": 2.06, "in_the_bulk": 1.79}}, "clean": {"repeat's_area_A2": 95.9, "excess_volume_A3_per_A2": 0.21, "disturbed_atoms_per_nm2": 38.6, "thickness_of_their_layer_A": 5.9, "change_in_pairs_within_3.05_A_per_nm2": {"Cu–Cu": -10.4}, "shortest_distances_A": {"Cu–Cu": {"here": 2.29, "in_the_bulk": 2.53}}, "roomiest_hole's_distance_to_its_atoms_A": {"here": 2.0, "in_the_bulk": 1.79}}}, "structure": {"repeat_in_the_plane_A": [[9.1162, 0.0, 0.0], [2.1037, 10.5187, 0.0]], "lower_crystal": {"fills_the_heights_below_A": -0.179, "vectors_A": [[0.7012, 3.5062, 0.0], [-8.415, 3.5062, 0.0], [-2.4544, 0.4909, 0.3576]], "atoms_A": [["Cu", 0.0, 0.0, 0.0]]}, "atoms_between_A": [["Cu", 1.411, 7.022, -0.024], ["Cu", 0.0, 0.0, 0.0], ["Cu", 0.693, 3.497, 0.024], ["Cu", 8.07, 7.526, 0.359], ["Cu", 7.361, 3.986, 0.364], ["Cu", 6.666, 0.479, 0.39], ["Cu", 4.9, 4.473, 0.707], ["Cu", 5.613, 8.017, 0.709], ["Cu", 4.2, 0.974, 0.71], ["Cu", 3.155, 8.503, 1.037], ["Cu", 2.451, 4.962, 1.058], ["Cu", 1.738, 1.468, 1.086], ["Cu", 9.111, 5.475, 1.427], ["Cu", 9.819, 8.989, 1.435], ["Cu", 8.405, 1.943, 1.477], ["Cu", 6.652, 5.961, 1.756], ["Cu", 5.952, 2.426, 1.789], ["Cu", 7.368, 9.485, 1.825], ["Cu", 4.898, 9.978, 2.119], ["Cu", 4.21, 6.459, 2.12], ["Cu", 3.483, 2.916, 2.157], ["Cu", 1.747, 6.947, 2.444], ["Cu", 1.032, 3.419, 2.521], ["Cu", 2.442, 10.457, 2.529], ["Cu", 7.702, 3.905, 2.849], ["Cu", 8.413, 7.446, 2.853], ["Cu", 7.012, 0.411, 2.946], ["Cu", 5.226, 4.385, 3.165], ["Cu", 5.972, 7.949, 3.201], ["Cu", 4.541, 0.91, 3.24], ["Cu", 3.49, 8.427, 3.514], ["Cu", 2.807, 4.906, 3.538], ["Cu", 2.077, 1.401, 3.632], ["Cu", 9.464, 5.381, 3.916], ["Cu", 10.141, 8.902, 3.955], ["Cu", 8.752, 1.883, 4.046], ["Cu", 6.98, 5.885, 4.188], ["Cu", 6.287, 2.359, 4.299], ["Cu", 7.72, 9.402, 4.392], ["Cu", 5.219, 9.866, 4.589], ["Cu", 4.578, 6.418, 4.602], ["Cu", 3.797, 2.853, 4.73], ["Cu", 2.071, 6.858, 4.881], ["Cu", 1.397, 3.418, 5.011], ["Cu", 2.753, 10.352, 5.044], ["Cu", 8.683, 7.25, 5.328], ["Cu", 8.072, 3.903, 5.336], ["Cu", 7.369, 0.385, 5.561], ["Cu", 5.534, 4.368, 5.578], ["Cu", 4.813, 0.837, 5.738], ["Cu", 6.311, 7.842, 5.766], ["Cu", 3.704, 8.264, 5.978], ["Cu", 3.202, 4.946, 6.012], ["Cu", 2.342, 1.301, 6.163], ["Cu", 10.341, 8.542, 6.466], ["Cu", 9.065, 2.053, 6.618], ["Cu", 7.149, 5.704, 6.621], ["Cu", 6.607, 2.49, 6.715], ["Cu", 10.2, 5.874, 6.839], ["Cu", 5.386, 9.629, 6.992], ["Cu", 7.907, 9.442, 7.039], ["Cu", 4.839, 6.43, 7.243], ["Cu", 1.936, 3.431, 7.383], ["N", 9.742, 10.164, 7.426], ["Cu", 4.45, 3.537, 7.647], ["Cu", 2.528, 10.327, 7.664], ["Cu", 8.423, 7.206, 7.85], ["Cu", 8.624, 4.38, 7.974], ["N", 2.226, 0.349, 7.997], ["Cu", 2.773, 7.759, 8.193], ["Cu", 3.991, 1.044, 8.245], ["N", 5.591, 2.045, 8.288], ["Cu", 3.019, 5.357, 8.465], ["N", 9.548, 2.715, 8.47], ["Cu", 6.296, 8.208, 8.624], ["Cu", 7.146, 0.869, 8.903], ["Cu", 6.583, 5.831, 8.951], ["Cu", 9.742, 8.938, 9.052], ["Cu", 6.712, 3.455, 9.086], ["Cu", 10.091, 6.421, 9.372], ["Cu", 4.219, 9.47, 9.468], ["Cu", 1.704, 1.503, 9.515], ["Cu", 1.358, 4.008, 9.662], ["Cu", 4.476, 6.954, 9.773], ["Cu", 7.541, 9.93, 10.032], ["Cu", 4.728, 4.504, 10.034], ["Cu", 5.115, 1.975, 10.203], ["Cu", 7.991, 7.477, 10.282], ["Cu", 8.628, 2.462, 10.342], ["Cu", 8.291, 4.971, 10.464], ["Cu", 11.126, 10.489, 10.507], ["Cu", 2.389, 8.024, 10.675], ["Cu", 2.703, 5.527, 10.969], ["Cu", 3.386, 0.492, 11.073], ["Cu", 3.05, 2.996, 11.106], ["Cu", 5.854, 8.507, 11.158], ["Cu", 6.202, 6.019, 11.396], ["Cu", 6.951, 0.999, 11.506], ["Cu", 6.562, 3.518, 11.55], ["Cu", 9.385, 9.04, 11.596], ["Cu", 9.712, 6.534, 11.842], ["Cu", 1.264, 1.538, 12.008], ["Cu", 0.927, 4.031, 12.041], ["Cu", 3.758, 9.556, 12.069], ["Cu", 4.11, 7.06, 12.296], ["Cu", 4.452, 4.546, 12.503], ["Cu", 7.272, 10.076, 12.572], ["Cu", 4.805, 2.043, 12.601], ["Cu", 7.611, 7.574, 12.754], ["Cu", 7.953, 5.072, 12.948], ["Cu", 8.303, 2.554, 13.009], ["Cu", 8.67, 0.059, 13.071], ["Cu", 2.005, 8.084, 13.195], ["Cu", 2.347, 5.587, 13.426], ["Cu", 2.679, 3.079, 13.577], ["Cu", 3.035, 0.586, 13.589], ["Cu", 5.513, 8.617, 13.67], ["Cu", 5.853, 6.107, 13.874], ["Cu", 6.206, 3.596, 14.04], ["Cu", 6.565, 1.095, 14.067], ["Cu", 9.015, 9.118, 14.124], ["Cu", 9.359, 6.618, 14.328], ["Cu", 9.69, 4.106, 14.506], ["Cu", 0.934, 1.61, 14.56], ["Cu", 3.405, 9.632, 14.605], ["Cu", 3.754, 7.14, 14.783], ["Cu", 4.094, 4.629, 14.979], ["Cu", 4.447, 2.135, 15.085], ["Cu", 6.909, 10.162, 15.111], ["Cu", 7.259, 7.653, 15.245]], "upper_crystal": {"fills_the_heights_above_A": 15.339, "vectors_A": [[9.1162, 0.0, 0.0], [2.1037, 10.5187, 0.0], [0.3506, -2.5011, 0.1192]], "atoms_A": [["Cu", 7.252, 7.649, 15.279]]}}, "notes_on_the_results": {"doubts": ["The host has changed its form, which the added resistance includes. With the guests taken out again, r²SCAN relaxes it to 0.19 eV a repeat above the clean form, where it has 0.193 fΩ m² against the clean form's 0.196."]}, "run_times": ["search for the boundary's low forms, on the learned potentials NEP89, PET-MAD-XS and PET-MAD, 3 runs: 4,212 to 4,409 s each on 32 vCPUs (AMD EPYC).", "anneals by molecular dynamics, and relaxations with a learned potential, and not DFT (259 atoms): 721 s on one shared H100.", "r²SCAN relaxation of a form of the boundary, in our DFT code, 11 runs (257 to 259 atoms): 13 to 23 s each on one H200.", "r²SCAN single points of the grains' perfect crystals, in our DFT code, 2 runs (1 atoms): 8 to 14 s each on one H200.", "r²SCAN relaxation of the clean boundary, in our DFT code (249 atoms): 11 s on one H200.", "relaxations of the guest in the perfect crystal's holes, on the learned potential PET-MAD (145 atoms): 113 s on 32 vCPUs (AMD EPYC).", "r²SCAN relaxation of the guest in the perfect crystal, in our DFT code, 3 runs (144 to 145 atoms): 12 to 23 s each on one H200.", "r²SCAN single point of the perfect supercell, in our DFT code (144 atoms): 45 s on 16 vCPUs (AMD EPYC).", "r²SCAN single point of the guest in the perfect crystal, in our DFT code (145 atoms): 91 s on one H200.", "r²SCAN single point of the perfect supercell, in our DFT code (144 atoms): 127 s on one H200.", "PBEsol relaxation of the bulk, in our DFT code (1 atoms): 6 s on 16 vCPUs (AMD EPYC).", "PBEsol single point of the guest in the perfect crystal, in our DFT code (145 atoms): 57 s on one H200.", "PBEsol single point of the perfect supercell, in our DFT code (144 atoms): 35 s on one H200.", "RPBE relaxation of the bulk, in our DFT code (1 atoms): 6 s on 16 vCPUs (AMD EPYC).", "RPBE single point of the guest in the perfect crystal, in our DFT code (145 atoms): 77 s on one H200.", "RPBE single point of the perfect supercell, in our DFT code (144 atoms): 41 s on one H200.", "r²SCAN single point of the bicrystal with its guests, in our DFT code (257 atoms): 83 s on one H200.", "PBEsol single point of the bicrystal with its guests, in our DFT code (257 atoms): 38 s on one H200.", "PBEsol single points of the grains' perfect crystals, in our DFT code (1 atoms): 14 s on one H200.", "RPBE single point of the bicrystal with its guests, in our DFT code (257 atoms): 78 s on one H200.", "RPBE single points of the grains' perfect crystals, in our DFT code (1 atoms): 12 s on one H200.", "r²SCAN single point of the bicrystal, in our DFT code (249 atoms): 128 s on one H200.", "PBEsol single point of the bicrystal, in our DFT code (249 atoms): 43 s on one H200.", "RPBE single point of the bicrystal, in our DFT code (249 atoms): 45 s on one H200.", "r²SCAN transmission in our DFT code, 3 runs (378 to 382 atoms): 235 to 251 s each on one H200.", "PBEsol transmission in our DFT code, 2 runs (378 to 382 atoms): 217 to 226 s each on one H200.", "LAK transmission in our DFT code, 2 runs (378 to 382 atoms): 264 to 293 s each on one H200.", "r²SCAN relaxation of the boundary with its guests taken out again, in our DFT code (249 atoms): 23 s on one H200."]}